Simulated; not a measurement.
{"formula": "LaNi2Sn2", "space_group": "P2_1/m", "property": "orbital make-up of the electronic states", "method": {"name": "r²SCAN, with Löwdin's projections of the states", "program": "our DFT code", "known_error": "In our tests on 61 crystals, our DFT code and VASP agreed within 0.05 eV on a centre and 1 point on a share nine times in ten, but another choice of orbitals often changes a share by 10 to 60% of itself, and typically moves a centre by 0.1 eV, or by 0.3 for an early metal's d and 0.7 for a metal's p."}, "notes": ["Our DFT code projects the states on free atoms' orbitals, made orthogonal by Löwdin's method, and our own script averages over energy, so counts and shares are approximate.", "A shell's centre is the mean energy of the middle 80% of its filled states, over all its element's atoms, and its marks are the means around their 10% and 90% points. Its count includes its share of the bonds, so a formally empty shell has one too.", "Energies are from the Fermi level, and states are counted down to −12 eV, or −17 for La 5d, Sn 5s and Sn 5p. A shell may have gaps between its marks, so its centre is a mean and needn't be a level. Weight in a distant band can pull a mark far out, and the centre too.", "Densities of states are of both spins, and are converged to about 5%, except beside narrow peaks and in dips. Those at the Fermi level are averaged over about 0.1 eV, so beside a steep edge they take in its tail.", "The rest of the states lies in shells that aren't named, such as most elements' outer s, or in no orbital, as between the atoms. Most metals' empty p shells aren't projected on, so their neighbours' counts and shares take in part of that weight.", "The d shell of La is wide enough to take in part of the neighbours' states, so its weight in the filled states and at the Fermi level can be too high.", "The f shell of La is empty in the free atom, so its count is mixed in from other states, and its weight in the filled states and at the Fermi level depends much on the projection.", "These states are calculated without spin–orbit coupling, which would split Sn 5p."], "structure": {"cell": {"a": 4.508, "b": 4.454, "c": 10.12, "beta": 92.08}, "sites": [["La", "2e", 0.2331, 0.25, 0.2397], ["Ni", "2e", 0.2624, 0.25, 0.6276], ["Ni", "2e", 0.81, 0.25, 0.0015], ["Sn", "2e", 0.2896, 0.25, 0.8804], ["Sn", "2e", 0.7519, 0.25, 0.5002]], "relaxed_in": "r²SCAN", "starting_structure": "a calculated one from the Open Quantum Materials Database"}, "values": {"filled_shells": {"La 5d": {"electrons_per_atom": 2.2, "centre_eV": -2.44, "lower_mark_eV": -7.0, "upper_mark_eV": -0.3}, "La 4f": {"electrons_per_atom": 0.2, "centre_eV": -1.61, "lower_mark_eV": -4.3, "upper_mark_eV": -0.2}, "Ni 3d": {"electrons_per_atom": 8.9, "centre_eV": -1.75, "lower_mark_eV": -2.9, "upper_mark_eV": -0.8}, "Sn 5s": {"electrons_per_atom": 1.4, "centre_eV": -7.71, "lower_mark_eV": -9.5, "upper_mark_eV": -3.7}, "Sn 5p": {"electrons_per_atom": 2.9, "centre_eV": -2.89, "lower_mark_eV": -5.7, "upper_mark_eV": -0.6}}, "states_at_the_fermi_level_per_eV_per_atom": 0.61, "mean_states_per_eV_per_atom_in_ranges_from_the_fermi_level": {"−1.5 to 0 eV": 1.11, "−0.3 to 0 eV": 0.62, "0 to 0.3 eV": 0.56, "0 to 1.5 eV": 0.42}, "shares_at_the_fermi_level_percent": {"Ni 3d": 38, "Sn 5p": 25, "La 5d": 24, "La 4f": 3, "Sn 5s": 3, "the rest": 6}, "states_at_the_fermi_level_per_eV_per_atom_of_its_element": {"La 5d": 0.75, "La 4f": 0.091, "Ni 3d": 0.59, "Sn 5s": 0.041, "Sn 5p": 0.39}}, "ground_state": {"method": "r²SCAN", "program": "our DFT code", "energy_above_hull_meV_per_atom": 0, "magnetic_order": "none"}, "notes_on_the_results": {"notes": ["Within 1.5 eV of the Fermi level the density of states, per eV and atom and averaged over about 0.1 eV, is highest (2.58) at the lower end of that range. Within 1.5 eV of the Fermi level it is lowest (0.22) at +1.20 eV."]}, "run_times": {"this_property": ["Our DFT code, r²SCAN single point with density of states (10 atoms, 256 k-points, 1,575-point k-mesh for the density of states): 74 s on 16 vCPUs (Intel Xeon)."]}}